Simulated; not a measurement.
{"formula": "Ba3SrSb2O9", "space_group": "P-1", "property": "point defect", "of": {"defect": "Li on Sr's site", "site": ["Sr", "1a", 0, 0, 0]}, "method": {"name": "r²SCAN supercell at one k-point, searched from several starting structures in PBEsol, corrected for its size, and set against HSE06's band edges", "program": "VASP 6.6.1, with our DFT code for the band edges and the permittivity, and pydefect 0.10.1 for the correction", "known_error": "Twenty-four acceptors' levels were 0.26 eV from measured ones on average, and mostly too deep; formation energies were 0.5 eV off for Schottky and Frenkel pairs, nearly all in halides, and a like calculation of neutral oxygen vacancies was 0.8 eV off."}, "notes": ["Charges from +1 to −1 were calculated, in a supercell of 90 atoms whose images lie 10.6 Å apart. There, at one mean-value k-point, away from Γ, VASP relaxed nine defect structures with PBEsol, and then, with r²SCAN, the best at each charge that the defect held. A relaxation stops, often at its first step in the second functional, once it is predicted to gain under 4 meV more in the first or 8 meV in the second, and that gain is counted. One that runs out of steps may have up to 50 meV left. The size correction (after Kumagai and Oba) uses a static permittivity of 16 to 28 by axis. Of two sites it is on the one that is lowest at a charge of −1, by 0.06 eV in PBEsol. Its other charges were started only there, and on another site its levels may differ.", "Only the nearest neighbours are listed, so longer bonds may be left out.", "The remaining notes are on the crystal's structure and ground state.", "The gap in r²SCAN is typically 20 to 30% too narrow, by our tests."], "caution": "Some of these results are doubtful; see the notes after them.", "values": {"stable_charges": null, "transition_levels": null, "formation_energy_with_fermi_level_at_valence_band_top_eV": null, "formation_energy_with_fermi_level_in_mid_gap_eV": null}, "structure": {"cell": {"a": 6.114, "b": 6.118, "c": 15.173, "alpha": 90.17, "beta": 91.99, "gamma": 119.79}, "sites": [["Ba", "2i", 0.0115, 1.005, 0.2498], ["Ba", "2i", 0.3087, 0.6465, 0.9067], ["Ba", "2i", 0.3567, 0.6781, 0.5976], ["Sr", "1a", 0, 0, 0], ["Sr", "1b", 0, 0, 0.5], ["Sb", "2i", 0.3087, 0.6493, 0.344], ["Sb", "2i", 0.3591, 0.6874, 0.1562], ["O", "2i", 0.0542, 0.5641, 0.2346], ["O", "2i", 0.0815, 0.327, 0.3939], ["O", "2i", 0.1761, 0.8421, 0.3981], ["O", "2i", 0.1774, 0.3999, 0.0767], ["O", "2i", 0.2756, 0.908, 0.0906], ["O", "2i", 0.3131, 0.1996, 0.891], ["O", "2i", 0.4151, 0.2602, 0.5713], ["O", "2i", 0.4378, 0.486, 0.2544], ["O", "2i", 0.5151, 0.9468, 0.2612]], "relaxed_in": "r²SCAN", "starting_structure": "a measured one from the Crystallography Open Database"}, "ground_state": {"method": "r²SCAN", "program": "our DFT code", "energy_above_hull_meV_per_atom": 0, "magnetic_order": "none"}, "notes_on_the_results": {"notes": ["The band edges are HSE06's, by our DFT code, 5.1 eV apart. Aligned by the mean electrostatic potential, HSE06's valence-band top lies 0.80 eV below r²SCAN's, and its conduction-band bottom 0.24 eV above r²SCAN's, whose gap is 4.09 eV with the supercell's settings. These values leave out spin–orbit coupling, which hardly changes the ground state's gap. Unless it is said below, a deep level stays put while those edges move, so its depth changes by that edge's shift.", "The defect's levels aren't settled, since at a charge of +1 the whole cell rearranged. Started from the same rearrangement, the perfect supercell gains nothing that matters in PBEsol, so the rearrangement is the defect's own, and reaches too far for this cell.", "The study goes on without counting those runs of the defect, so none of the numbers below is settled. That leaves no calculated state at a charge of +1, though one there may be stable. It may lie far lower, so any formation energy below may be far too high, and any charge beyond those that were calculated is a guess. As the Fermi level rises through the gap, the defect's charge goes from 0 to −1. (0/−1) lies 1.20 eV above the valence-band top and 3.92 eV below the conduction-band bottom: its hole traps itself on a pair of O that were 2.82 Å apart. That comes from the closed shell's own orbital, counted from the band edge, which avoids the self-interaction that spreads such a carrier. This level moves with that edge, so HSE06's shift is no part of its depth.", "At a charge of −1, it has 6 O at 2.24 to 2.37 Å, where Sr had 6 O at 2.41 Å. At a charge of 0 the defect has the trapped hole. It is shared by two O, which close from 2.82 to 2.44 Å and hold 61% and 30% of its orbital.", "Formation energy, not settled: 0.28 eV with the Fermi level in mid-gap (1.64 eV at the valence-band top and −2.28 eV at the conduction-band bottom), under the conditions of growth that favour the defect most, with chemical potentials, counted from the elements at 0 K, of −2.56 eV for Li and −5.33 eV for Sr, in equilibrium with O₂ gas at 1000 K and 1 bar, solid Li₅SbO₅ from the Materials Project, solid LiBa₄Sb₃O₁₂ from the Materials Project and solid LiBa₃SbO₆ from OQMD. Where the energy is below zero, the defect would form until it had moved the Fermi level.", "At a charge of 0 the defect can capture an electron from the conduction-band bottom, which frees 3.92 eV. Its luminescence isn't settled, since its levels aren't, so these numbers are only for information. The atoms then move, by 5.2 amu^½ Å in mass-weighted distance, and give 1.41 eV to phonons, so the emission peaks at 2.51 eV. Of that relaxation, 0.34 eV is the correction for the cell's size, mostly for the ions' polarisation beyond it. The motion and its forces are only those within the cell. By the forces that set off that motion, the phonons' mean energy is 49 meV, and so the Huang–Rhys factor is 29. That makes the band 0.62 eV wide at half its height in the cold, and 0.72 eV at 300 K. The two states' parabolas cross 1.1 eV up, which is the classical barrier to capture without light. Any error in HSE06's gap passes into these energies.", "At a charge of +1 at least one starting structure didn't settle, or rearranged the whole cell, and is left out.", "These further numbers aren't settled. A state at a charge of +1 isn't counted, since the whole cell rearranged. If it is counted, then by r²SCAN's own states, at +1 and −1, without the trapped one, (+1/−1) lies 0.78 eV above the valence-band top."]}, "run_times": {"this_property": ["Our DFT code, r²SCAN single point (30 atoms, 24 k-points): 8 s on 16 vCPUs (Intel Xeon).", "Our DFT code, HSE06 single point with band energies (30 atoms, 12 k-points, bands at 4 k-points): 5.0 min on 16 vCPUs (Intel Xeon).", "Our DFT code, r²SCAN single point with band energies (30 atoms, 50 k-points, bands at 4 k-points): 22 s on 16 vCPUs (Intel Xeon).", "Our DFT code, r²SCAN DFPT Γ-point phonons, permittivity and Born charges with their ground state (30 atoms, 24 k-points, further k-points of its own for the field's response): 2.7 min on 16 vCPUs (AMD EPYC).", "pydefect, finite-size charge corrections, 12 runs: 2 to 3 s each on 4 vCPUs, summing to 26 s.", "Its runs, timed or not, include those on the perfect crystal, and any on an element, but not those behind its hull of competing phases."]}}